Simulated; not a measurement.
{"formula": "Sc3Mn4Ge4", "space_group": "Immm", "property": "electric field gradients and quadrupole couplings", "method": {"name": "r²SCAN", "program": "dft", "known_error": "In our tests on 74 crystals, none a known magnet or with a U, 83 quadrupole couplings lay typically 10% from the measured ones, but small ones can be far off, and in four salts with nearly degenerate d orbitals Fe's Mössbauer splittings were mostly 1.6 to 3 times too large."}, "notes": ["The gradients are for atoms at rest. Vzz is the tensor's principal value of largest size. A coupling is the size of eQVzz/h, for the isotope's tabulated quadrupole moment Q (Stone, IAEA, INDC(NDS)-0833, 2021). A site's number counts its element's sites in the structure's order.", "The gradients are those of the magnetic state, whose order, uneven filling of the orbitals or slight distortion can give a site a gradient or an asymmetry that the structure's symmetry forbids. Where it makes a site's atoms differ, the largest is given. An NQR line leaves out the hyperfine field of that order, which would split it.", "The remaining notes are on the crystal's structure and ground state.", "r²SCAN can give a metal moments that are too large, or that the real one lacks, and can choose the wrong order.", "r²SCAN's large moments on Mn made several metals' volumes over 5% too large in our tests."], "caution": "Some of these results are doubtful; see the notes after them.", "structure": {"cell": {"a": 4.018, "b": 7.019, "c": 13.316}, "sites": [["Sc", "2a", 0, 0, 0], ["Sc", "4j", 0.5, 0, 0.3778], ["Mn", "8l", 0, 0.306, 0.3244], ["Ge", "4h", 0, 0.1891, 0.5], ["Ge", "4i", 0, 0, 0.2208]], "relaxed_in": "r²SCAN", "starting_structure": "a calculated one, made by putting other elements into a structure from the Materials Project or the Crystallography Open Database and relaxing it with the learned potential PET-OMat"}, "values": {"sites": {"Sc1": {"Vzz_1e21_V_per_m2": 1.76, "asymmetry": 0.19, "Vzz_axis": "along b", "isotope": "45Sc", "quadrupole_coupling_size_MHz": 9.34, "highest_NQR_line_MHz": 1.99}, "Sc2": {"Vzz_1e21_V_per_m2": 1.57, "asymmetry": 0.45, "Vzz_axis": "along b", "isotope": "45Sc", "quadrupole_coupling_size_MHz": 8.33, "highest_NQR_line_MHz": 1.75}, "Mn": {"Vzz_1e21_V_per_m2": -2.79, "asymmetry": 0.22, "isotope": "55Mn", "quadrupole_coupling_size_MHz": 22.3, "highest_NQR_line_MHz": 6.61}, "Ge1": {"Vzz_1e21_V_per_m2": 11.4, "asymmetry": 0.59, "isotope": "73Ge", "quadrupole_coupling_size_MHz": 53.8, "highest_NQR_line_MHz": 8.71}, "Ge2": {"Vzz_1e21_V_per_m2": -4.55, "asymmetry": 0.2, "isotope": "73Ge", "quadrupole_coupling_size_MHz": 21.6, "highest_NQR_line_MHz": 3.58}}}, "ground_state": {"method": "r²SCAN", "program": "dft", "energy_above_hull_meV_per_atom": 10, "magnetic_order": "antiferromagnetic"}, "notes_on_the_results": {"notes": ["At Mn, Ge1 and Ge2, a coarser mesh of k-points may change the gradient by up to a quarter, or by 0.04 × 10²¹ V/m² where it is small."]}, "run_times": {"this_property": ["r²SCAN single point with electric field gradients, 2 runs (11 atoms, spin-polarised): 71 s (480 k-points) and 99 s (1,024 k-points) on 16 vCPUs (AMD EPYC)."]}}